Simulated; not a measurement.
{"formula": "V5B2As", "space_group": "I4/mcm", "property": "Bader charges", "method": {"name": "r²SCAN, with Bader's analysis of the density", "program": "our DFT code", "known_error": "In our tests on over 100 crystals, our DFT code's and VASP's mean charges of an element differed by 0.01 e in the median, and by about 0.3 e at most, in perchlorates, where our DFT code's match a calculation with all the electrons."}, "notes": ["Sites are numbered by element in the order of the structure's list, and are given only where an element's atoms differ by 0.05 e or more.", "A Bader charge is not an oxidation state: in a salt it's usually smaller, and in an alloy it also counts how the atoms share the space.", "Our own script averages the atoms' charges, and gives any maximum of the density on a bond between two like atoms of a non-metal or metalloid to those atoms.", "Electrons between the atoms, as in an electride, count as an atom's unless the density has a maximum there."], "values": {"mean_charges_e": {"V": 0.9, "B": -1.41, "As": -1.66}, "charges_of_unlike_sites_e": {"V1": 0.83, "V2": 0.91}, "mean_basin_volumes_Å3": {"V": 10.1, "B": 10.5, "As": 18.3}}, "structure": {"cell": {"a": 5.774, "c": 10.757}, "sites": [["V", "4c", 0, 0, 0], ["V", "16l", 0.1677, 0.6677, 0.1362], ["B", "8h", 0.384, 0.884, 0], ["As", "4a", 0, 0, 0.25]], "relaxed_in": "r²SCAN", "starting_structure": "a calculated one from the Alexandria database"}, "ground_state": {"method": "r²SCAN", "program": "our DFT code", "energy_above_hull_meV_per_atom": 0, "magnetic_order": "none"}, "run_times": {"this_property": ["Our DFT code, r²SCAN single point with Bader charges (16 atoms, 600 k-points): 43 s on 4 vCPUs (AMD EPYC)."]}}